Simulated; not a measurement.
{"formula": "TlCo2O4", "space_group": "P2/m", "property": "altermagnetism and spin splitting", "method": {"name": "r²SCAN+U (U = 2.3 eV on Co)", "program": "dft", "known_error": "Its classing of a given order agreed with a second analysis for all 137 antiferromagnets in our tests, so it is as sure as the calculated order and structure."}, "notes": ["The values leave out spin–orbit coupling.", "The remaining notes are on the crystal's structure and ground state.", "In our tests on oxides, the gap in r²SCAN with a U missed measured ones by 0.5 eV on average, and was about as often too wide as too narrow.", "r²SCAN+U can choose the wrong magnetic order, or give one to a crystal that really has none."], "structure": {"cell": {"a": 4.828, "b": 2.892, "c": 6.655, "beta": 103.05}, "sites": [["Tl", "1a", 0, 0, 0], ["Co", "1f", 0, 0.5, 0.5], ["Co", "1g", 0.5, 0, 0.5], ["O", "2m", 0.2062, 0, 0.6479], ["O", "2n", 0.2841, 0.5, 0.3532]], "relaxed_in": "r²SCAN+U (U = 2.3 eV on Co)", "starting_structure": "a calculated one, made by putting other elements into a structure from the Materials Project or the Crystallography Open Database and relaxing it with the learned potential PET-OMat"}, "values": {"is_altermagnet": false, "largest_spin_moment_within_a_sphere_μB": 1.01}, "ground_state": {"method": "r²SCAN+U", "program": "dft", "energy_above_hull_meV_per_atom": 163, "magnetic_order": "antiferromagnetic"}, "notes_on_the_results": {"notes": ["In the calculated order, spins are opposed in all of the Co1–Co1 pairs at 2.89 Å. An element's sites are numbered as they come in the structure. The real crystal's pattern can be another.", "It isn't an altermagnet, since a translation takes one spin's atoms to the other's, which makes the two spins' bands the same at every k-point. None of the orders that were searched is one."]}}